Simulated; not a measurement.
{"formula": "MgPdF6", "space_group": "R-3", "property": "shifts of the vibrations at Γ with pressure", "method": {"name": "harmonic modes at Γ, from force constants by perturbation theory in r²SCAN, in cells with 2% less and more volume, with the shape and atoms relaxed", "program": "The DFT code, with our own scripts for the modes and their slopes", "known_error": "In our tests on 14 insulators without moments, half of 62 measured slopes, all under 10 cm⁻¹ per GPa, were met within 0.4, and nine in ten within 1.1."}, "notes": ["A Grüneisen parameter is −d ln ν/d ln V, and a slope is that times the frequency over the bulk modulus, both at zero pressure and 0 K.", "In our tests, two codes' Grüneisen parameters differed by up to 0.15 for lines above 170 cm⁻¹, and mostly by up to 0.4 for those from 90 to 150, and none under 90 was compared. For a line near 90 cm⁻¹ that pressure softens fast, they were −5.9 and −4.4.", "Polar modes are taken at their transverse frequencies.", "The remaining notes are on the crystal's structure and ground state.", "In our tests on compounds of Rh, Ir, Pd, Pt or Au with oxygen or a halogen, the gap in r²SCAN was typically 30 to 50% narrower than HSE06's, which may itself be too wide."], "structure": {"cell": {"a": 4.953, "c": 13.546}, "sites": [["Mg", "3a", 0, 0, 0], ["Pd", "3b", 0, 0, 0.5], ["F", "18f", 0.009, 0.3634, 0.2488]], "relaxed_in": "r²SCAN", "starting_structure": "a measured one from the Crystallography Open Database"}, "values": {"highest_mode_slope_cm-1_per_GPa": 2.2, "highest_mode_gruneisen_parameter": 0.13, "least_gruneisen_parameter_of_modes_from_50_cm-1": 0.08, "modes": [{"frequency_cm-1": 146, "symmetry": "Eg", "allowed_in": "Raman", "gruneisen_parameter": 2.6, "slope_cm-1_per_GPa": 10.7, "kinetic_energy_and_motion": "F 100%"}, {"frequency_cm-1": 215, "symmetry": "Eu", "allowed_in": "infrared", "gruneisen_parameter": 0.08, "slope_cm-1_per_GPa": 0.5, "kinetic_energy_and_motion": "F 93%"}, {"frequency_cm-1": 220, "symmetry": "Ag", "allowed_in": "Raman", "gruneisen_parameter": 2.26, "slope_cm-1_per_GPa": 13.9, "kinetic_energy_and_motion": "F 100%"}, {"frequency_cm-1": 242, "symmetry": "Au", "allowed_in": "infrared", "gruneisen_parameter": 0.53, "slope_cm-1_per_GPa": 3.6, "kinetic_energy_and_motion": "F 66%, Mg 34%"}, {"frequency_cm-1": 259, "symmetry": "Ag", "allowed_in": "Raman", "gruneisen_parameter": 1.03, "slope_cm-1_per_GPa": 7.5, "kinetic_energy_and_motion": "F 100%"}, {"frequency_cm-1": 272, "symmetry": "Eu", "allowed_in": "infrared", "gruneisen_parameter": 0.16, "slope_cm-1_per_GPa": 1.2, "kinetic_energy_and_motion": "F 42%, Mg 38%, Pd 20%"}, {"frequency_cm-1": 277, "symmetry": "Eg", "allowed_in": "Raman", "gruneisen_parameter": 0.84, "slope_cm-1_per_GPa": 6.5, "kinetic_energy_and_motion": "F 100%"}, {"frequency_cm-1": 278, "symmetry": "Au", "allowed_in": "infrared", "gruneisen_parameter": 0.42, "slope_cm-1_per_GPa": 3.3, "kinetic_energy_and_motion": "F 79%, Pd 21%"}, {"frequency_cm-1": 385, "symmetry": "Au", "allowed_in": "infrared", "gruneisen_parameter": 1.16, "slope_cm-1_per_GPa": 12.5, "kinetic_energy_and_motion": "Mg 56%, F 35%; stretches Mg–F"}, {"frequency_cm-1": 388, "symmetry": "Eu", "allowed_in": "infrared", "gruneisen_parameter": 0.94, "slope_cm-1_per_GPa": 10.2, "kinetic_energy_and_motion": "Mg 45%, F 44%; stretches Mg–F"}, {"frequency_cm-1": 567, "symmetry": "Eg", "allowed_in": "Raman", "gruneisen_parameter": 0.26, "slope_cm-1_per_GPa": 4.1, "kinetic_energy_and_motion": "F 100%; stretches Pd–F"}, {"frequency_cm-1": 592, "symmetry": "Eu", "allowed_in": "infrared", "gruneisen_parameter": 0.26, "slope_cm-1_per_GPa": 4.3, "kinetic_energy_and_motion": "F 75%, Pd 25%; stretches Pd–F"}, {"frequency_cm-1": 594, "symmetry": "Au", "allowed_in": "infrared", "gruneisen_parameter": 0.32, "slope_cm-1_per_GPa": 5.4, "kinetic_energy_and_motion": "F 73%, Pd 27%; stretches Pd–F"}, {"frequency_cm-1": 607, "symmetry": "Ag", "allowed_in": "Raman", "gruneisen_parameter": 0.13, "slope_cm-1_per_GPa": 2.2, "kinetic_energy_and_motion": "F 100%; stretches Pd–F"}], "bulk_modulus_GPa": 36, "percent_change_of_axes_for_1_percent_of_volume": {"a": 0.5, "c": -0.01}}, "ground_state": {"method": "r²SCAN", "program": "dft", "energy_above_hull_meV_per_atom": 0, "magnetic_order": "none"}, "notes_on_the_results": {"notes": ["A separate calculation of its harmonic spectrum, by frozen waves, found no imaginary mode at its own wavevectors."]}, "run_times": {"this_property": ["r²SCAN relaxation in a fixed cell, 5 runs (8 atoms, 432 k-points): from 6 s (3 steps) to 9 s (1 step) on 16 vCPUs (AMD EPYC), summing to 37 s.", "r²SCAN DFPT Γ-point phonons with their ground state, 3 runs (8 atoms, 196 k-points): 10 to 13 s each on 16 vCPUs (AMD EPYC), summing to 36 s.", "Together these used 19 vCPU-minutes."]}}